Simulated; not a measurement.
{"formula": "Sm3Rh2", "space_group": "R-3", "property": "optical response and colour of a metal", "method": {"name": "r²SCAN", "program": "our DFT code", "known_error": "In our tests on 21 metals, its reflectance near 633 nm missed the measured one by 4 percentage points in the median, but by 19 to 28 in copper, TiN and AuAl₂, and in an earlier test by 38 in VN."}, "notes": ["The spectrum is that of independent particles, without local fields or spin–orbit coupling. The free electrons' damping isn't calculated, but taken as 0.1 eV. The transitions between bands are smeared by 0.1 eV, and their lifetimes, which would smooth peaks and dips, are left out.", "A reflectance is a flat surface's at normal incidence, and the colour is that of its mirror reflection in daylight. They and ε are means over polarisations. The film is free-standing and has that mean ε, and the sunlight is AM1.5G. The sphere is far smaller than the wavelength, and a value for a range is a mean over photon energy.", "The 4f electrons of Sm are held in the core, so every transition from or to them is missing.", "The lowest plasmon is taken as the first energy at which ε₁ rises through zero with an ε₂ under 2, or under 5 if that zero is sharp. The strongest peak of energy loss can lie far higher. Over 8 eV ε₁ often grazes zero, so the plasmon can be many eV wide, and another zero could have counted. Its energy hasn't been tested against measurement.", "The remaining notes are on the crystal's structure and ground state.", "Sm is calculated as trivalent, with its 4f electrons held in the core, so their moment and levels are left out. Its PAW file is pslibrary's, regenerated with an added f projector that was set by agreement with VASP."], "values": {"unscreened_plasma_energy_of_free_electrons_eV": 1.96, "polarisation_of_plasmon_and_onset": "none, as they are those of the mean ε", "lowest_plasmon_eV": 10.89, "interband_onset_eV": null, "reflectance_percent": {"450 nm": 56, "550 nm": 57, "633 nm": 56, "650 nm": 56}, "permittivity_at_633_nm": {"ε1": 4.1, "ε2": 27}, "interband_ε2": {"0.5 eV": 78, "0.75 eV": 43, "1 eV": 32, "1.25 eV": 31, "1.5 eV": 25, "2 eV": 27, "3 eV": 17, "5 eV": 5.5}, "colour_CIELAB": {"L*": 80, "a*": -1, "b*": 0, "C*": 1}, "sunlight_absorbed_by_an_opaque_piece_percent": 42, "daylight_through_a_10_nm_film_percent": 18, "width_of_hyperbolic_range_eV": 0.0, "absorption_of_a_small_sphere_in_water_um2_per_um3": {"400 to 700 nm": 12, "700 to 1350 nm": 4.7}, "mean_interband_ε2_from_800_to_2500_nm": 39}, "structure": {"cell": {"a": 8.74, "c": 16.604}, "sites": [["Sm", "3a", 0, 0, 0], ["Sm", "6c", 0, 0, 0.2031], ["Sm", "18f", 0.0153, 0.2611, 0.5939], ["Rh", "18f", 0.0201, 0.6149, 0.5694]], "relaxed_in": "r²SCAN", "starting_structure": "a measured one from the Crystallography Open Database"}, "ground_state": {"method": "r²SCAN", "program": "our DFT code", "energy_above_hull_meV_per_atom": 5, "magnetic_order_without_4f_moments": "none"}, "notes_on_the_results": {"notes": ["The free electrons' plasma energy is 1.96 eV (1.9 across c and 2.0 along c). The mean ε₁ first rises through zero at 0.82 eV, but with an ε₂ of 39 that is too damped to count as a plasmon. The lowest zero that is sharp, or has little loss, is the plasmon at 10.89 eV.", "The mean ε₂ of the transitions between bands is already over 1 at 0.3 eV, the lowest energy that is looked at, so no onset is given. A clear window, in which it stays under 1 just above the plasmon, is looked for only where the plasmon lies under 5 eV.", "At 633 nm, depending on the polarisation, it reflects 55% across c and 59% along c, a contrast of 5 points by the unrounded values.", "The absorption of a small sphere of it in water has no strong, clear peak between 0.5 and 5 eV, but rises to 98 μm² per μm³ by 5 eV. The sphere's plasmon needs ε₁ near −3.5 and a small ε₂.", "From 2.07 eV to 2.38 eV, ε₁ is negative for one polarisation and positive for another, and that is the widest of several such stretches. But to count as hyperbolic it has to be larger in size than ε₂ in both, and no such range is 0.05 eV wide. Within that stretch it comes nearest at 2.23 eV, where ε is 2.1 + 23i across c and −2.7 + 28i along c."]}, "run_times": {"this_property": ["Our DFT code, r²SCAN single point with independent-particle optics (15 atoms, 162 k-points, 177 empty bands, k·p interpolation between the k-points): 18 min on 16 vCPUs (AMD EPYC)."]}}